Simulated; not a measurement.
{"formula": "Rb2SrCeBr8", "space_group": "P2/m", "property": "band gap", "method": {"name": "HSE06, without phonons or spin–orbit coupling, but for the values that name the coupling", "program": "dft", "known_error": "In our three tests on gaps that end in an empty f level, HSE06 without spin–orbit coupling lay 0 to 1.1 eV above the measured optical gap."}, "notes": ["The change that spin–orbit coupling makes to the gap is from HSE06 made self-consistent with it.", "Coordinates of k are in the reciprocal axes of the conventional cell.", "The remaining notes are on the crystal's structure and ground state.", "r²SCAN leaves the 4f electron of trivalent Ce at the Fermi level, which can make an insulator a metal. A partly filled 4f shell has several states in r²SCAN, and a calculation can end in one that is up to 0.1 eV per atom above the lowest."], "caution": "The crystal's structure or ground state is in some doubt; see the notes after the results.", "structure": {"cell": {"a": 6.369, "b": 9.105, "c": 8.237, "beta": 88.43}, "sites": [["Rb", "2i", 0, 0.2492, 0], ["Sr", "1g", 0.5, 0, 0.5], ["Ce", "1h", 0.5, 0.5, 0.5], ["Br", "2m", 0.2583, 0, 0.2027], ["Br", "2n", 0.2932, 0.5, 0.2094], ["Br", "4o", 0.2427, 0.2741, 0.6233]], "relaxed_in": "r²SCAN+rVV10", "starting_structure": "a calculated one from the Alexandria database"}, "values": {"band_gap_eV": 1.89, "gap_type": "direct", "valence_top_at": "zone-boundary point k = (0.5, 0, 0)", "conduction_bottom_at": "zone-boundary point k = (0.5, 0, 0)", "least_direct_gap_eV": 1.89, "band_gap_with_spin_orbit_eV": 1.7, "gap_type_with_spin_orbit": "indirect, but nearly direct", "conduction_bottom_with_spin_orbit_at": "zone-boundary point k = (0, 0.5, 0.5)", "least_direct_gap_with_spin_orbit_eV": 1.71}, "ground_state": {"method": "r²SCAN+rVV10", "program": "dft", "energy_above_hull_meV_per_atom": 104, "band_gap_eV": 0.78, "magnetic_order": "none"}, "notes_on_the_results": {"notes": ["The remaining notes are on the crystal's structure and ground state.", "Started from a learned potential's guess instead, DFT relaxes the crystal into another form, with space group P2/m and 38.41 Å³ per atom, which is 3 meV per atom lower.", "Its Ce comes out tetravalent, with no moment, which is doubtful in a compound without N, O, F or Cl: in our tests Ce was trivalent in all 30 such compounds that had a gap and a measured structure, though most of their formulas ask for that. So the real crystal, if it exists, may have moments on Ce, and then a narrower gap or none, whatever the method's usual error."]}, "run_times": {"this_property": ["HSE06 single point with band energies (12 atoms, 45 k-points, bands at 9 k-points): 2.9 min on 32 vCPUs (Intel Xeon).", "HSE06 single point with band energies (12 atoms, 12 k-points, bands at 8 k-points): 2.9 min on 16 vCPUs (Intel Xeon).", "r²SCAN+SOC single point with band energies (12 atoms, 24 k-points, with a search for the band edges over many further k-points): 17 s on 16 vCPUs (Intel Xeon).", "HSE06+SOC single point with band energies (12 atoms, 12 k-points, bands at 2 k-points): 8.1 min on 16 vCPUs (AMD EPYC).", "r²SCAN single point, 2 runs (12 atoms): 13 s (24 k-points) and 27 s (80 k-points) on 4 vCPUs (Intel Xeon).", "r²SCAN single point with band energies (12 atoms, 54 k-points, bands at 102 k-points): 27 s on 16 vCPUs (Intel Xeon).", "r²SCAN single point with band energies (12 atoms, 54 k-points, bands at 16 k-points): 25 s on 4 vCPUs (Intel Xeon).", "Together these used 4.8 vCPU-hours."]}}